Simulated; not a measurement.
{"formula": "Y4CuGe8", "space_group": "Pmm2", "property": "optical response and colour of a metal", "method": {"name": "r²SCAN", "program": "dft", "known_error": "In our tests on 21 metals, its reflectance near 633 nm missed the measured one by 4 percentage points in the median, but by 19 to 28 in copper, TiN and AuAl₂, and in an earlier test by 38 in VN."}, "notes": ["The spectrum is that of independent particles, without local fields or spin–orbit coupling. The free electrons' damping isn't calculated, but taken as 0.1 eV. The transitions between bands are smeared by 0.1 eV, and their lifetimes, which would smooth peaks and dips, are left out.", "A reflectance is a flat surface's at normal incidence, and the colour is that of its mirror reflection in daylight. They and ε are means over polarisations. The film is free-standing and has that mean ε, and the sunlight is AM1.5G. The sphere is far smaller than the wavelength, and a value for a range is a mean over photon energy.", "The lowest plasmon is taken as the first energy at which ε₁ rises through zero with an ε₂ under 2, or under 5 if that zero is sharp. The strongest peak of energy loss can lie far higher. Over 8 eV ε₁ often grazes zero, so the plasmon can be many eV wide, and another zero could have counted. Its energy hasn't been tested against measurement."], "structure": {"cell": {"a": 3.926, "b": 4.036, "c": 16.796}, "sites": [["Y", "1a", 0, 0, 0], ["Y", "1b", 0, 0.5, 0.4909], ["Y", "1c", 0.5, 0, 0.2108], ["Y", "1d", 0.5, 0.5, 0.7036], ["Cu", "1a", 0, 0, 0.7775], ["Ge", "1a", 0, 0, 0.3549], ["Ge", "1a", 0, 0, 0.6378], ["Ge", "1b", 0, 0.5, 0.1545], ["Ge", "1b", 0, 0.5, 0.8618], ["Ge", "1c", 0.5, 0, 0.5465], ["Ge", "1c", 0.5, 0, 0.8613], ["Ge", "1d", 0.5, 0.5, 0.0605], ["Ge", "1d", 0.5, 0.5, 0.3473]], "relaxed_in": "r²SCAN", "starting_structure": "a calculated one from the Alexandria database"}, "values": {"unscreened_plasma_energy_of_free_electrons_eV": 4.31, "least_unscreened_plasma_energy_over_polarisations_eV": 1.57, "polarisation_of_plasmon_and_onset": "along a", "lowest_plasmon_eV": 15.5, "interband_onset_eV": null, "reflectance_percent": {"450 nm": 50, "550 nm": 52, "633 nm": 55, "650 nm": 55}, "permittivity_at_633_nm": {"ε1": -1.5, "ε2": 18}, "interband_ε2": {"0.5 eV": 54, "0.75 eV": 34, "1 eV": 28, "1.25 eV": 28, "1.5 eV": 24, "2 eV": 18, "3 eV": 13, "5 eV": 10}, "plasmonic_quality_−ε1/ε2_at_633_nm": 0.08, "colour_CIELAB": {"L*": 78, "a*": 1, "b*": 2, "C*": 3}, "sunlight_absorbed_by_an_opaque_piece_percent": 42, "daylight_through_a_10_nm_film_percent": 26, "width_of_hyperbolic_range_eV": 0.0, "absorption_of_a_small_sphere_in_water_um2_per_um3": {"400 to 700 nm": 16, "700 to 1350 nm": 5.3}, "mean_interband_ε2_from_800_to_2500_nm": 31}, "ground_state": {"method": "r²SCAN", "program": "dft", "energy_above_hull_meV_per_atom": 26, "magnetic_order": "none"}, "notes_on_the_results": {"notes": ["The free electrons' plasma energy is 4.31 eV (5.4 along a, 4.9 along b and 1.6 along c). The plasmon is given for light polarised along a, where the crystal conducts best. That polarisation's ε₁ first rises through zero at 2.96 eV, but with an ε₂ of 12 that is too damped to count as a plasmon. The lowest zero that is sharp, or has little loss, is the plasmon at 15.50 eV.", "For light polarised along a, the ε₂ of the transitions between bands is already over 1 at 0.3 eV, the lowest energy that is looked at, so no onset is given. A clear window, in which it stays under 1 just above the plasmon, is looked for only where the plasmon lies under 5 eV.", "At 633 nm, by axis, ε is −6.9 + 21i along a, −4.5 + 18i along b and 6.8 + 16i along c. Depending on the polarisation, it reflects 62% along a, 57% along b and 45% along c, a contrast of 16 points by the unrounded values.", "The absorption of a small sphere of it in water has no strong, clear peak between 0.5 and 5 eV, but rises to 54 μm² per μm³ by 5 eV. The sphere's plasmon needs ε₁ near −3.5 and a small ε₂.", "From 0.80 eV to 4.35 eV, ε₁ is negative for one polarisation and positive for another, and that is the widest of several such stretches. But to count as hyperbolic it has to be larger in size than ε₂ in both, and no such range is 0.05 eV wide. Within that stretch it comes nearest at 1.16 eV, where ε is −5.2 + 34i along a, −15 + 34i along b and 8.7 + 24i along c."]}, "run_times": {"this_property": ["r²SCAN single point with independent-particle optics (13 atoms, 224 k-points, 112-point k-mesh for the optics, 186 bands, k·p interpolation between the k-points): 2.8 min on 4 vCPUs (AMD EPYC)."]}}